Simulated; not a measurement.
{"formula": "FeSn3Te", "space_group": "Pm-3m", "property": "relaxed structure and formation energy", "method": {"name": "r²SCAN+rVV10", "program": "dft"}, "notes": ["A learned potential took the relaxation's first steps, and DFT finished it. No distortion of lower symmetry was looked for, except any that an order of spins or orbitals brings, so the crystal may be unstable against one.", "The hull is built from a list of measured and predicted phases of these elements, in the same method. Most of those were relaxed by a learned potential and then loosely by DFT, which in a few left the potential's cell as it was.", "In our tests the cohesive energies of 22 transition metals missed by 0.4 eV per atom on average, and a compound carries its elements' errors in proportion.", "Our list of phases has no other structure of this formula, so none was compared.", "r²SCAN puts the magnetic metals Cr, Fe and Co too low in energy beside many of their compounds, so this crystal's energy above the hull may be too high."], "caution": "Some of these results are doubtful; see the notes after them.", "structure": {"cell": {"a": 4.952}, "sites": [["Fe", "1a", 0, 0, 0], ["Sn", "3d", 0.5, 0, 0], ["Te", "1b", 0.5, 0.5, 0.5]], "relaxed_in": "r²SCAN+rVV10", "before_relaxation": {"source": "a calculated one from the Alexandria database", "space_group": "Pm-3m", "cell": {"a": 5.002}, "sites": [["Fe", "1a", 0, 0, 0], ["Sn", "3d", 0.5, 0, 0], ["Te", "1b", 0.5, 0.5, 0.5]]}}, "values": {"formation_energy_eV_per_atom": 0.069, "energy_above_hull_meV_per_atom": 182, "cohesive_energy_eV_per_atom": 3.5, "band_gap_eV": 0.1, "gap_is_direct": false, "least_direct_gap_eV": 0.67, "density_g_per_cm3": 7.38, "volume_Å3_per_atom": 24.29, "magnetic_order": "none", "formation_energy_with_spin_orbit_eV_per_atom": 0.073, "band_gap_with_spin_orbit_eV": 0.0, "states_at_fermi_level_with_spin_orbit_per_eV_per_atom": 0.008, "dimensions_of_bonding": 3, "is_polar": false, "nearest_neighbours_Å": {"Fe–Sn": 2.48, "Sn–Te": 3.5}, "neighbours": {"Fe": "6 Sn at 2.48 Å [octahedron]", "Sn": "2 Fe at 2.48 Å (180° apart), 8 Sn at 3.50 Å and 4 Te at 3.50 Å", "Te": "12 Sn at 3.50 Å [TeSn₁₂ cuboctahedron]"}, "lowest_mixture_of_other_formulas": [{"formula": "SnTe", "space_group": "Fm-3m", "share_of_atoms": 0.4, "formation_energy_eV_per_atom": -0.283, "structure_is_from": "the Materials Project"}, {"formula": "Sn", "share_of_atoms": 0.4}, {"formula": "Fe", "share_of_atoms": 0.2}], "energy_above_that_mixture_meV_per_atom": 182}, "notes_on_the_results": {"notes": ["The values with spin–orbit coupling rest on a further run, with no atom moved. All the others leave it out. The states at the Fermi level that it has with the coupling are averaged over about 0.1 eV, and the mesh of k-points doesn't resolve so few.", "With a gap as narrow as this crystal's, r²SCAN+rVV10 can put the wrong valley lowest, as it does in Ge.", "Through its 4 Te, Sn shares edges with 12 Sn, and corners with 20 Sn (Sn–Te–Sn 120 to 180°). That count leaves out Fe.", "The formation energy is relative to ferromagnetic bcc Fe, grey Sn and trigonal Te.", "No lower state came from starting with parallel or opposed spins.", "The band gap is indirect, from Γ to X. The least direct gap lies at Γ.", "With spin–orbit coupling it has no gap, as the valence and conduction bands touch.", "In r²SCAN+rVV10, a gap as narrow as this crystal's is often half the real one, or less."], "on_the_method": {"known_error": "On compounds with a large volume per atom in our tests, it missed measured formation enthalpies by 0.06 eV per atom and volumes by 1.7% on average. Its competing phases and elements may have used any of our builds. Put on one zero, their energies agreed within 0.13 meV per atom in nine of ten, but about one magnetic run in fifty ended in another state."}}, "run_times": {"relaxation_and_ground_state": ["The learned potential PET-OMat, first guess at the structure, which DFT may not use (5 atoms): 8 s on 4 vCPUs (AMD EPYC).", "r²SCAN+rVV10 single point, 9 runs: from 4 s (5 atoms, 5×5×5 k-mesh) to 15 s (10 atoms, 128 k-points, spin-polarised, light settings) on 4 vCPUs, summing to 80 s.", "r²SCAN+rVV10 relaxation, 3 runs (5 atoms): from 8 s (256 k-points, 4 steps) to 9 s (500 k-points, 3 steps) on 4 vCPUs (AMD EPYC), summing to 25 s.", "r²SCAN+rVV10 relaxation, 3 runs (10 atoms): from 5 s (6×6×6 k-mesh, 2 steps) to 9 s (4×4×4 k-mesh, spin-polarised, 6 steps) on 16 vCPUs (AMD EPYC), summing to 23 s.", "r²SCAN+rVV10 single point (5 atoms, 256 k-points, spin-polarised, light settings): 13 s on 4 vCPUs (Intel Xeon).", "r²SCAN+rVV10 single point with band energies, 2 runs (5 atoms, 256 k-points): 6 s (bands at 17 k-points) and 12 s (bands at 73 k-points) on 4 vCPUs.", "r²SCAN+rVV10+SOC single point with band energies (5 atoms, 5×5×5 k-mesh, bands at 8 k-points): 6 s on 4 vCPUs (AMD EPYC).", "r²SCAN+rVV10+SOC single point with density of states (5 atoms, 128 k-points, 1,024-point k-mesh for the density of states): 9 s on 16 vCPUs (AMD EPYC).", "Together these used 19 vCPU-minutes."]}}